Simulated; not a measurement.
{"molecule": "GeCl2(NEtMe)", "what": "The cross section and rate for the ionisation of dichloro(ethylmethylamido)germanium by electrons, with its polarisability, in the gas", "formula": "C3H8Cl2GeN", "ligands": {"NEtMe": "ethylmethylamido"}, "about": "Each species is calculated as one molecule in vacuum, in its lowest form found. Molecules are chosen to fill series, and some have never been made.", "series": ["The ions of MCl2(NEtMe), in the gas", "The ions of GeCl2X, in the gas"], "method": {"structure": "The lowest form found of the neutral, a doublet, from starts that the learned potential OrbMol-v2 proposed. It was relaxed in ωB97X-D3(BJ), in PySCF.", "cross_section": "The binary-encounter-Bethe (BEB) model of Kim and Rudd (Phys. Rev. A 50, 3954), a formula with no fitted constant, on the binding and kinetic energies of Hartree–Fock orbitals from PySCF 2.15.1. Those are in def2-TZVP. The level with the largest share (84%) of the orbital that ωB97X-D3(BJ)'s ion lacks is moved to ωB97M-V's vertical ionisation energy, as is any that lies above that, and the others keep Hartree–Fock's energies, which are often too deep. The rates depend strongly on those levels, so they're rougher than the peak. It's the total over all the ions that a collision gives, but leaves out excitation followed by autoionisation. Orbitals of like energies are listed together. Atoms beyond Ne have that basis uncontracted, and SBKJC core potentials, after Huo and Kim (Chem. Phys. Lett. 319, 576). Ionisation from those cores is left out.", "on_G₀W₀'s_levels": "The same sum, on ωB97X-D3(BJ)'s orbitals in that basis, with their binding energies from PySCF's G₀W₀ (density-fitted, by analytic continuation), and with no level moved. Each estimates a band of the photoelectron spectrum, without spin–orbit coupling, though beyond about 20 eV a real band often breaks up into satellites. Levels that DFT puts deeper than 40 eV only keep DFT's energies, and are marked so. A level's make-up is Löwdin's, in the free atoms' orbitals. Each spin has levels of its own, which only roughly stand for the ion's multiplets.", "dipole_and_polarisability": "ωB97M-V without its VV10 term, in PySCF, with all electrons in x2c-TZVPPall and diffuse functions. The polarisability is the electronic part alone, from the dipole in small static fields."}, "checks_against_measurements": ["On 13 measured peak cross sections of main-group molecules (etchants, CO2 and halides of Si, Ga, Ge and Sn), BEB on Hartree–Fock's levels is off by a mean of 1.54 Å² (20.6%), and it misses the limits that were set beforehand (20% in values, 50% in their differences, and 85% of those with the right sign). Its mean signed error is -9.8%, and its largest is 3.71 Å². Its differences between related molecules are 38% off, and 10 of the 11 that are clearly not zero have the right sign. On those 13, BEB on G₀W₀'s levels is off by 22.7%, and misses the limits too. On 7 more (alcohols, oxides of nitrogen and C2H2), which are too few to judge, the two are off by 12.5% and 20.6%, or 16.1% and 19.5% with a rough value for SiMe4.", "The rates, and the cross sections away from the peak, aren't checked.", "On 240 measured photoelectron bands up to 20 eV, of 50 small closed-shell molecules with no metal (matched in order), G₀W₀ is off by a mean of 0.24 eV (1.6%) and at most 1.0 eV, which passes the limit of 3% that was set beforehand. On 58 measured first bands of closed shells, many with heavy atoms, G₀W₀ is off by a mean of 0.15 eV (1.3%) and at most 0.5 eV, which passes the limit of 3% that was set beforehand. Radicals' aren't checked.", "On 16 measured polarisabilities (of hydrides, halides, three metallocenes and OsO4), ωB97M-V is off by a mean of 0.31 Å³ (3.6%), which passes the limit of 6% that was set beforehand, as do its trends. It had no case like this one, so this counts as unchecked."], "doubts": ["Some of these results are doubtful; see the notes after them."], "vertical_ionisation_energy_eV": {"ωB97M-V": 8.2, "PBE0-D3(BJ)": 8.08, "r²SCAN-D4": 8.01, "B2GP-PLYP-D3(BJ)": 8.28, "CCSD(T)": 8.14}, "Hartree–Fock_orbitals_[binding_eV,kinetic_eV,electrons]": [[9.5, 29.1, 1, "moved to the ionisation energy"], [9.8, 36.5, 1], [11.3, 36.1, 1], [12.2, 24.6, 2], [12.5, 23.3, 2], [12.5, 28.0, 1], [12.7, 25.8, 1], [13.0, 21.7, 1], [13.3, 28.1, 2], [13.6, 22.9, 2], [13.9, 31.7, 2], [14.3, 24.7, 1], [14.4, 30.0, 2], [15.3, 28.5, 3], [15.6, 29.8, 1], [16.7, 26.1, 2], [16.9, 31.0, 1], [17.3, 23.2, 1], [17.6, 28.4, 2], [19.1, 25.4, 1], [19.8, 24.8, 1], [22.5, 34.8, 2], [25.1, 36.7, 2], [27.8, 37.0, 2], [29.1, 14.8, 2], [29.7, 14.0, 2], [33.2, 45.3, 2], [306.3, 435.9, 6], [424.0, 601.9, 2]], "BEB_cross_section_Å²": {"10 eV": 0.219, "12 eV": 0.602, "15 eV": 2.31, "20 eV": 6.59, "30 eV": 12.8, "50 eV": 18.0, "70 eV": 19.0, "100 eV": 18.4, "200 eV": 14.4, "500 eV": 8.35, "1000 eV": 5.03}, "its_peak": {"eV": 72, "Å²": 19.0}, "BEB_rate_coefficient_for_Maxwellian_electrons_m³_per_s": {"kT = 2 eV": {"value": 4.4e-16, "with_the_methods'_highest_and_lowest_ionisation_energies": [4.3e-16, 4.7e-16]}, "kT = 3 eV": {"value": 3.5e-15, "with_the_methods'_highest_and_lowest_ionisation_energies": [3.5e-15, 3.6e-15]}, "kT = 5 eV": {"value": 2.4e-14, "with_the_methods'_highest_and_lowest_ionisation_energies": [2.3e-14, 2.4e-14]}, "kT = 10 eV": {"value": 1.3e-13, "with_the_methods'_highest_and_lowest_ionisation_energies": [1.3e-13, 1.3e-13]}}, "on_G₀W₀'s_levels": {"G₀W₀_levels_[binding_eV,kinetic_eV,electrons,make-up]": [[8.4, 31.1, 1, "27% N 2p, 24% Cl 3p"], [9.2, 36.9, 1, "53% N 2p"], [10.1, 36.5, 1, "43% N 2p, 21% Cl 3p"], [11.4, 24.3, 3, "97% Cl 3p"], [11.7, 23.7, 1, "98% Cl 3p"], [11.8, 26.7, 2, "82% Cl 3p"], [12.2, 23.4, 1, "69% Cl 3p"], [12.5, 27.7, 2, "32% Cl 3p, 27% C 2p"], [12.6, 22.7, 1, "56% Cl 3p"], [13.0, 27.9, 2, "43% Cl 3p, 23% C 2p"], [13.1, 32.7, 1, "41% C 2p, 27% H 1s"], [13.4, 25.9, 1, "59% Cl 3p"], [13.6, 30.2, 2, "54% C 2p, 28% H 1s"], [14.4, 29.4, 4, "53% C 2p, 26% H 1s"], [15.5, 29.6, 2, "50% C 2p, 21% H 1s"], [15.9, 24.2, 2, "36% C 2p, 20% Cl 3p"], [16.3, 29.4, 2, "52% C 2p, 21% H 1s"], [17.8, 26.1, 2, "26% C 2p, 20% N 2p"], [20.1, 34.9, 2, "27% H 1s, 25% C 2s"], [22.3, 37.6, 2, "36% C 2s, 29% H 1s"], [24.4, 38.0, 2, "52% C 2s, 25% H 1s"], [24.5, 15.0, 2, "86% Cl 3s"], [25.1, 14.2, 2, "79% Cl 3s"], [28.3, 45.8, 2, "43% N 2s, 24% C 2s"], [280.4, 435.5, 6, "99% C 1s", "DFT's"], [392.9, 601.4, 2, "100% N 1s", "DFT's"]], "BEB_cross_section_Å²": {"10 eV": 0.219, "12 eV": 0.822, "15 eV": 3.29, "20 eV": 8.29, "30 eV": 15.3, "50 eV": 20.7, "70 eV": 21.5, "100 eV": 20.7, "200 eV": 16.0, "500 eV": 9.18, "1000 eV": 5.51}, "its_peak": {"eV": 70, "Å²": 21.5}, "BEB_rate_coefficient_for_Maxwellian_electrons_m³_per_s": {"kT = 2 eV": 5.7e-16, "kT = 3 eV": 4.6e-15, "kT = 5 eV": 3e-14, "kT = 10 eV": 1.5e-13}, "agreement": "Its first level, at 8.45 eV, is 3% above ωB97M-V's vertical ionisation energy. Its peak is 13% above that on Hartree–Fock's levels, and its rate at kT = 3 eV is 30% above theirs."}, "in_ωB97M-V": {"dipole_moment_D": 3.66, "mean_polarisability_Å³": 17.2}, "atoms_in_ωB97X-D3(BJ)_Å": "Ge 0.000 0.000 0.000; Cl -1.013 1.658 -0.966; Cl 1.394 0.835 1.440; C 3.492 -1.097 -1.497; C 2.182 -1.599 -0.893; N 1.046 -0.765 -1.288; C 0.506 -1.031 -2.611; H 4.329 -1.740 -1.182; H 3.461 -1.102 -2.597; H 3.695 -0.069 -1.162; H 2.266 -1.589 0.204; H 1.994 -2.648 -1.191; H 1.269 -0.819 -3.378; H 0.189 -2.084 -2.725; H -0.354 -0.377 -2.811", "notes_on_the_results": {"doubts": ["In ωB97M-V, GeCl2(NEtMe)⁺ at the neutral's structure is a mixture of spins (⟨S²⟩ is 0.35, against 0.00 for a pure singlet), and no energy is corrected for that."]}, "run_times": ["ωB97X-D3(BJ) relaxations of a neutral species, with its vibrations, and its single points in four functionals and with spin–orbit coupling, and its ions at that structure, its Hartree–Fock orbitals and its dipole in small fields, in PySCF (15 atoms): 1,068 s on 8 vCPUs (AMD EPYC).", "ωB97X-D3(BJ) single points of a neutral and its cation, with the neutral's Hartree–Fock orbitals and G0W0 levels, in PySCF (15 atoms): 329 s on 8 vCPUs (Intel Xeon)."]}